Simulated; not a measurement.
{"step": "CH2CH2CO* → CHCH2CO* + H*", "face": "Ir(100)", "about": "Part of a network of reactions for the thermal atomic layer deposition of Ir on itself. The slab was cut from the crystal at rev-vdW-DF2's lattice (a = 3.859 Å), and is 7.7 Å thick, with its lowest 60% of atoms held. In rev-vdW-DF2 its surface energy is 22% above that of the lowest face that was tried, (111). In rev-vdW-DF2's tests of this slab with Cl, CO and an adatom, a finer k-mesh than the energies' moved an energy of adsorption by up to 0.009 eV (0.5%), a wider cell (where the site was the same) by 0.02 eV (0.9%), and more held layers by 0.06 eV (3.3%), where the percentages are of those energies' mean size. This face is as it was cut. A real clean Ir(100) takes on a denser, nearly hexagonal top layer, which many adsorbates undo, and which wasn't calculated.", "method": "Plane-wave PAW DFT in our DFT code. rev-vdW-DF2 made the structures and vibrations, from starts that learned potentials proposed, and r²SCAN+rVV10, optB88-vdW and RPBE are single points on those structures. optB88-vdW is close kin to rev-vdW-DF2, so their agreement shows little, and RPBE has no dispersion, so it binds large fragments too weakly. A star marks what is adsorbed. Each fragment is alone in its cell on a clean face, where a film that grows is crowded and rough. Energies are electronic, with no zero-point energy unless they say so. The slab is Ir80, with its lowest 48 atoms held, in a cell of 1.19 nm² by 25 Å, with a dipole correction. Its k-mesh is 2×2 shifted for structures and 3×3 shifted for energies, which are extrapolated from a Gaussian smearing of 0.2 eV. Each energy had a search for lower electronic states. rev-vdW-DF2's also tested for a magnet, and the other methods have spin only where it found one. Wavenumbers are with the slab held still, so by the reduced mass the stretch of a bond to one of its atoms is too low, by up to about half where that atom is much the lighter. Reactants and products are each at their lowest found, and apart, from runs that aren't among those timed here. Atoms count as bonded within 1.22 times the sum of their covalent radii plus 0.1 Å, and hollows of different stacking aren't told apart.", "search": "The learned potential PET-MAD began 18 scans and 40 guesses with the bonds half made, and refined the lowest, which it also tried at 24 other places. Another learned potential climbed from 32 copies of the lowest tops. DFT tried 3 of the lowest paths, and a lower one may exist. Moves between sites and conformers are taken to be faster than the step. One calculator jumped between all these structures, which is the likely cause of any warning on its trajectory's energy.", "known_errors": ["Against 15 barriers of small molecules on Ru, Rh, Ir and NiAl, derived from measurements (three are those of functionals that match molecular beams, one of them RPBE), the mean absolute error was 0.41 eV (46% of the mean size) in rev-vdW-DF2, 0.50 (55%) in r²SCAN+rVV10, 0.35 (39%) in optB88-vdW and 0.16 (18%) in RPBE. On average rev-vdW-DF2 put the 7 from the gas 0.56 eV (77%) too low, the 5 splittings on the surface 0.29 eV (31%) too low and the 3 recombinations 0.28 eV (22%) too high. In rev-vdW-DF2, 29 differences between them of over 0.2 eV (0.87 on average) were 58% off, and 86% had the right sign. So rev-vdW-DF2 missed our pass mark (0.2 eV and 25%, with differences under 50% off and 85% right in sign). RPBE met it. Trends between faces are barely tested. No measured case had a halogen, a precursor or a large ligand, or was on Mo or a silicide.", "A random 162 steps were searched again on PET-MAD alone, about three times as hard and from another seed. In rev-vdW-DF2 its top was over 0.1 eV lower (about 14% of a typical barrier) in 24, and that much higher in 11. Only 10 of the lower ones were converged saddles that lead to the products, and those were at most 0.5 eV lower.", "As a test of the program alone, VASP made r²SCAN+rVV10 single points on the same structures for 1099 steps of smaller fragments without spin. Its barriers differed from our DFT code's by a mean 0.004 eV (0.6% of their mean size), and by at most 0.03."], "outcome": "The top is a saddle that was converged on DFT's forces, with a negative curvature along its mode. DFT relaxations from its two sides gave the structures before and after it. Those could stop at 0.05 eV/Å, so either may be a shelf and no true minimum.", "top_above_the_reactants_eV": {"rev-vdW-DF2": 0.36, "r²SCAN+rVV10": 0.36, "optB88-vdW": 0.43, "RPBE": 0.34, "range": "0.09 eV, 24% of their mean size (0.07 eV without RPBE)"}, "reaction_energy_eV": {"rev-vdW-DF2": -0.24, "r²SCAN+rVV10": -0.3, "optB88-vdW": -0.17, "RPBE": -0.23, "range": "0.13 eV, 55% of their mean size (0.13 eV without RPBE)", "signs": "agree"}, "rates": {"about": "By transition-state theory, at kT/h over the highest in free energy of the top and the two sides, with no tunnelling, diffusion or count of equivalent paths. Where two fragments meet, a constant is per site, and is to be multiplied by both coverages. The adsorbate's atoms vibrate harmonically on a rigid slab, with imaginary modes and those under 50 cm⁻¹ raised to that, which understates the entropy of what is loosely bound.", "°C": [200, 300, 400], "forward": {"rev-vdW-DF2_zero_point_change_to_the_top_eV": -0.16, "rev-vdW-DF2_prefactor_over_the_top_at_300_°C_per_s": "2.4e+13", "log10_rate_constant_per_s": {"rev-vdW-DF2": [11.1, 11.6, 11.9], "r²SCAN+rVV10": [11.2, 11.6, 12.0], "optB88-vdW": [10.3, 10.9, 11.4], "RPBE": [11.3, 11.7, 12.1], "range": [1.0, 0.8, 0.7], "range_without_RPBE": [0.9, 0.7, 0.6]}}, "backward": {"rev-vdW-DF2_zero_point_change_to_the_top_eV": 0.01, "rev-vdW-DF2_prefactor_over_the_top_at_300_°C_per_s": "9.5e+12", "log10_rate_constant_per_s": {"rev-vdW-DF2": [6.3, 7.5, 8.4], "r²SCAN+rVV10": [5.9, 7.1, 8.0], "optB88-vdW": [6.4, 7.6, 8.4], "RPBE": [6.7, 7.8, 8.6], "range": [0.8, 0.7, 0.6], "range_without_RPBE": [0.5, 0.5, 0.4]}}}, "in_rev-vdW-DF2": {"apart": {"CH2CH2CO*": "C to 1 Ir (×2); O to 1 Ir", "CHCH2CO*": "C to 2 Ir; C to 1 Ir", "H*": "H to 2 Ir"}, "along_the_path": {"before": {"eV_against_the_top_on_the_structures_mesh": -0.11, "parting_C1–H3_Å": 1.19, "bonded": "C to 1 Ir (×2); H to 1 Ir"}, "top": {"eV_against_the_top_on_the_structures_mesh": 0.0, "parting_C1–H3_Å": 1.52, "bonded": "C to 2 Ir; H to 1 Ir; C to 1 Ir"}, "after": {"eV_against_the_top_on_the_structures_mesh": -0.61, "parting_C1–H3_Å": 2.91, "bonded": "C to 2 Ir; H to 2 Ir; C to 1 Ir"}}, "at_the_top": {"bonds_to_the_slab_Å": {"C1–Ir(s)": [2.06, 2.27], "H3–Ir(s)": [1.65], "C7–Ir(s)": [2.04]}, "own_bonds_Å": {"C1–H2": 1.1, "C1–C4": 1.52, "C4–H5": 1.11, "C4–H6": 1.1, "C4–C7": 1.53, "C7–O8": 1.21}, "bader_charge_e": -0.26, "bader_charges_e": {"C1": -0.23, "H2": 0.06, "H3": 0.0, "C4": 0.04, "H5": 0.06, "H6": 0.05, "C7": 0.81, "O8": -1.05}, "work_function_eV": {"clean": 5.81, "with_it": 5.42}, "d_band_centre_of_the_bonded_atoms_when_clean_eV": -2.02, "largest_move_of_a_slab_atom_Å": 0.14, "wavenumbers_cm-1": "716i 60 125 152 260 298 395 430 481 570 575 815 910 1002 1027 1147 1175 1267 1359 1622 1983 2906 2944 2976", "structure_Å": "C1 0.00 0.00 1.73; H2 0.05 0.94 2.31; H3 -1.52 0.07 1.78; C4 0.24 -1.19 2.65; H5 1.13 -0.96 3.26; H6 -0.59 -1.36 3.36; C7 0.56 -2.54 2.00; O8 0.59 -3.56 2.66; Ir(s) -1.61 0.10 0.13; Ir(s) 1.17 0.13 0.05; Ir(s) 1.14 -2.61 0.05"}}, "run_times": ["a search for a fragment's poses with the learned potential PET-MAD (88 atoms): 661 s on 16 vCPUs (AMD EPYC).", "a search for a step's saddles with the learned potential PET-MAD (88 atoms): 2,202 s on 16 vCPUs (Intel Xeon).", "rev-vdW-DF2 search for a saddle and its ends in our DFT code, with the learned potential PET-MAD choosing the steps (88 atoms): 1,178 s on 16 vCPUs (AMD EPYC).", "rev-vdW-DF2 relaxation of a slab in our DFT code (80 atoms): 58 s on 16 vCPUs (Intel Xeon).", "rev-vdW-DF2 single point on a slab in our DFT code, with a search for lower electronic states, 3 runs (80 to 88 atoms): 29 to 653 s each on 16 vCPUs (AMD EPYC).", "r²SCAN+rVV10 single point on a slab in our DFT code, with a search for lower electronic states, 2 runs (80 to 88 atoms): 193 to 576 s each on 16 vCPUs (AMD EPYC, Intel Xeon).", "optB88-vdW single point on a slab in our DFT code, with a search for lower electronic states, 2 runs (80 to 88 atoms): 49 to 82 s each on 16 vCPUs (AMD EPYC).", "RPBE single point on a slab in our DFT code, with a search for lower electronic states, 2 runs (80 to 88 atoms): 56 to 89 s each on 16 vCPUs (AMD EPYC, Intel Xeon).", "searches for saddles and their ends with a learned potential, and not DFT (88 atoms): 5 s on one shared H100.", "rev-vdW-DF2 force constants of an adsorbate by finite differences in our DFT code, 2 runs (88 atoms): 574 to 873 s each on 16 vCPUs (AMD EPYC, Intel Xeon)."]}